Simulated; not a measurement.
{"title": "On bare rutile TiO₂(110), one Ti atom takes 2 tfac", "sort": "removal by an acid", "process": "A model of a step in thermal atomic layer etching. Materials and reagents are varied systematically, so this pair needn't be a known or workable etch.", "surface": "bare rutile TiO₂(110). The reacting atom is one of the top Ti atoms, chosen for its low coordination. It starts with 5 O as neighbours.", "notation": "Each energy is that of its equation's right side less the left, so it's negative where energy is released. What isn't in square brackets is a gas. tfac is trifluoroacetylacetonate.", "series": [{"series": "On oxides, a metal atom takes 2 tfac", "what_changes": "the surface", "here": "bare rutile TiO₂(110)"}, {"series": "On the (110) face of a rutile dioxide, a metal atom takes 2 tfac", "what_changes": "the compound", "here": "TiO₂"}, {"series": "On bare rutile TiO₂(110), one Ti atom takes 2 of an anionic ligand", "what_changes": "the ligand", "here": "tfac"}, {"series": "On bare rutile TiO₂(110), one Ti atom takes one tfac after another", "what_changes": "their number", "here": 2}], "method": {"slab": "The slab was cut from the bulk crystal, with 3 trilayers, of which the lowest is held. Its back has split water, which stands in for the crystal below. For this record DFT relaxed all but the 54 held atoms of the slab's 126 (Ti₃₆H₁₂O₇₈), in a periodic cell of 10.97 by 10.97 Å at 72° (1.15 nm²) that is 30 Å high.", "dft": "Plane-wave PAW DFT in our DFT code, with a cutoff of 570 eV (around which the plane waves fade out), the Γ point alone, Gaussian smearing of 0.02 eV and a dipole correction. Each gas is one molecule in a box, at the same cutoff. Structures were converged on r²SCAN+rVV10's own forces, to 0.03 eV/Å unless a doubt says otherwise, by our optimiser, in which a learned potential only chooses the next point. Each energy is then a single point with a search for lower electronic states, magnetic ones included. The values in HSE06-D3(BJ), rev-vdW-DF2, RPBE and ωB97M-V are such single points on r²SCAN+rVV10's structures, and not those methods' own minima or saddles. RPBE has no dispersion term, so can put a state that dispersion binds, as it does a large adsorbed molecule, far too high.", "search": "Each changed surface was searched with the potential PET-MAD-S 1.6, learned from r²SCAN without spin, with D3(BJ) added, in 432 to 528 relaxations from random starts, short hot dynamics, ligands placed anew, hops of anions and hops of protons. Only forms in which every ligand is whole and bonded to the reacting atom, and no other metal atom has moved by over 1.6 Å, were counted. Those counts include a deeper search, from new starts and with more moves of anions, for the surface with 1 tfac on its Ti atom and 1 H on its O atoms and the surface with 2 tfac on its Ti atom and 2 H on its O atoms. More starts were then made from these states' forms and their relatives' (with other ligands, or more or fewer, on this slab or a like one), and most were first relaxed and ranked with a second learned potential. Such a start led DFT to the given form of [the surface with 2 tfac on its Ti atom and 2 H on its O atoms]. This record's counts and times leave out that ranking, and the starts that weren't kept. Molecules' shapes and spins were searched with the learned potential OrbMol-v2. DFT relaxed the lowest one or few of each, and its own lowest is given. A lower form may exist."}, "known_errors": ["This sort missed our check against whether acetylacetone etches oxide powders continuously, a little or not at all, which tests only an order. Over 9 cases, the energy of an atom's whole removal from one flat face in r²SCAN+rVV10 put 7 of 20 like pairs (35%) in the measured order, where the mark was 75% and chance gives 50%. So these energies alone don't tell which oxides an acid etches. No other acid was tested. Split afterwards, 4 of 6 pairs of one valence were right, but only 3 of the other 14. The likely reason is that these energies lack the entropy of the gas that is used up, and so favour a metal that takes more ligands.", "A search with twice the effort and another seed led DFT to a form of one of the changed surfaces over 0.1 eV lower in 11 of 46 repeated cases (by up to 1.33 eV). Those repeats were made without any deeper search. On halides, slabs with 1.5 to 2.1 times the atoms changed 12 cases' energies by 0.076 eV on average (2.1% of their mean size), and by at most 0.22. VASP, on the same structures and where it found the same total moments, changed 26 cases' energies by 0.035 eV on average (1.3% of their mean size), and by at most 0.18. A finer k-mesh changed 24 cases' energies by 0.007 eV on average (0.2% of their mean size), and by at most 0.08.", "With two or more ligands on the atom, one search alone can miss a far lower form. ", "Molecules and crystals passed our check of the changes between like cases, against measured or tabulated enthalpies, which include the vibrations that these energies lack. r²SCAN+rVV10's mean errors, with their shares of the enthalpies' mean size, were 0.17 eV (5%) for 19 sublimations of halides, 0.10 eV (9%) for 13 gaseous dimers and adducts, 0.31 eV (33%) for 9 gas reactions that each exchange two to four F for Cl (half of it from InF₃ alone) and 0.33 eV (35%) for 4 reactions that form gaseous acetylacetonates. In the first two groups its values mostly lie above the enthalpies. On r²SCAN+rVV10's structures the four shares were 4, 8, 50 and 52% in HSE06-D3(BJ); 11, 10, 39 and 46% in rev-vdW-DF2; 43, 42, 41 and 53% in RPBE; 4, 5, 35 and 24% in ωB97M-V.", "Energies are electronic ones, extrapolated to no smearing, with no zero-point, thermal or entropy terms and no spin–orbit coupling. They hold for this slab and coverage, and the slab's size wasn't varied for this case.", "These are differences between minima. No barrier was calculated, nor any decomposition of the ligands, and each gas is the one written molecule, though some would condense or form larger ones."], "doubts": ["Some of these results are doubtful; see the notes after them."], "values": [{"quantity": "energy to take up the last ligand from its acid", "definition": "[the surface with 1 tfac on its Ti atom and 1 H on its O atoms] + Htfac → [the surface with 2 tfac on its Ti atom and 2 H on its O atoms]", "eV": {"r²SCAN+rVV10": -0.72, "HSE06-D3(BJ)": -0.53, "rev-vdW-DF2": -0.51, "RPBE": 0.93, "ωB97M-V": -0.75}, "agreement": "The 4 methods with dispersion agree on the sign, and span 0.24 eV, or 33% of r²SCAN+rVV10's value. RPBE, without dispersion, has the opposite sign to r²SCAN+rVV10."}], "notes": ["In the search for the surface with 2 tfac on its Ti atom and 2 H on its O atoms, the learned potential met a form 0.92 eV below the given one, in which a ligand was no longer bonded to the reacting atom, and which DFT didn't calculate. That form was passed over, so the state may be metastable.", "With 2 tfac, the Ti atom has moved 5.3 Å from its site, and is already partly removed."], "states": {"about": "All of these are r²SCAN+rVV10's, unless a key names another method. An atom's number is its place in the cell, and a bonded neighbour is any atom within about 1.3 times the sum of the covalent radii. A slab's gap and edges are those of the whole thin slab at its k-points, surface states and underside included, so they aren't the material's own. The dipole is the whole cell's, and is positive where its positive end is on top. Numbers differ from state to state. Positions are those of the reacting atom, its ligands and their bonded neighbours, or of the atoms around a vacancy, with the vacuum along +z.", "each": [{"state": "the starting surface", "formula": "Ti₃₆H₁₂O₇₈", "bonded_neighbours_Å": {"Ti98": "O86 1.79, O110 1.94, O109 1.94, O119 1.94, O118 1.94"}, "bonds_that_tie_it_to_the_surface_Å": {"Ti98": [1.79, 1.94, 1.94, 1.94, 1.94]}, "bader_charges_e": {"Ti98": 2.33}, "gap_eV": {"r²SCAN+rVV10": 2.27, "HSE06-D3(BJ)": 3.43}, "band_edges_from_the_vacuum_eV": {"r²SCAN+rVV10": {"highest_filled": -7.53, "lowest_empty": -5.26}, "HSE06-D3(BJ)": {"highest_filled": -8.27, "lowest_empty": -4.84}}, "dipole_e_Å": -0.52, "positions_Å": "O86 2.40 1.74 12.84; Ti98 2.40 1.73 14.64; O109 0.49 1.84 14.97; O110 2.87 3.58 14.97; O118 1.93 -0.13 14.95; O119 4.31 1.62 14.95"}, {"state": "the surface with 1 tfac on its Ti atom and 1 H on its O atoms", "formula": "Ti₃₆C₅H₁₇O₈₀F₃", "other_starts_relaxed_by_dft_lie_higher_by_eV": [0.07, 0.07], "bonded_neighbours_Å": {"Ti98": "O110 1.93, O109 1.94, O119 1.96, O86 1.96, O118 1.98, O127 1.99", "H141": "O123 0.96"}, "bonds_that_tie_it_to_the_surface_Å": {"Ti98": [1.93, 1.94, 1.96, 1.96, 1.98]}, "ligands'_bonds_to_metal_atoms_Å": ["tfac: O127–Ti98 1.99, O136–Ti99 1.99"], "rise_from_its_starting_place_Å": 0.19, "bader_charges_e": {"Ti98": 2.39, "O127": -1.22, "O136": -1.24, "sum over the ligands": -0.61}, "gap_eV": {"r²SCAN+rVV10": 2.24, "HSE06-D3(BJ)": 3.24}, "dipole_e_Å": -0.06}, {"state": "the surface with 2 tfac on its Ti atom and 2 H on its O atoms", "formula": "Ti₃₆C₁₀H₂₂O₈₂F₆", "other_starts_relaxed_by_dft_lie_higher_by_eV": [0.09, 0.11, 0.19, 0.22], "bonded_neighbours_Å": {"Ti98": "O121 1.79, O126 1.83, O143 1.94, O120 2.00, O138 2.15, O152 2.19", "H127": "O110 0.98", "H128": "O118 0.98"}, "bonds_that_tie_it_to_the_surface_Å": {"Ti98": [1.79, 1.83, 2.0]}, "ligands'_bonds_to_metal_atoms_Å": ["tfac: O129–Ti101 2.04, O138–Ti98 2.15, O138–Ti100 2.32", "tfac: O143–Ti98 1.94, O152–Ti98 2.19, O152–Ti99 2.32"], "rise_from_its_starting_place_Å": 2.14, "bader_charges_e": {"Ti98": 2.29, "O129": -1.22, "O138": -1.28, "O143": -1.21, "O152": -1.26, "sum over the ligands": -1.31}, "gap_eV": {"r²SCAN+rVV10": 2.23, "HSE06-D3(BJ)": 3.37}, "band_edges_from_the_vacuum_eV": {"r²SCAN+rVV10": {"highest_filled": -6.71, "lowest_empty": -4.48}, "HSE06-D3(BJ)": {"highest_filled": -7.4, "lowest_empty": -4.03}}, "dipole_e_Å": 0.0, "positions_Å": "Ti98 -3.79 2.76 16.78; Ti99 -6.24 3.31 14.66; Ti100 -3.90 5.26 14.67; Ti101 -1.41 6.84 14.80; O110 -8.14 3.64 14.79; O118 -9.01 -0.20 14.90; O120 -4.24 3.31 14.90; O121 -2.12 2.70 16.13; O126 -4.19 1.10 16.11; H127 -8.60 2.93 14.29; H128 -8.51 0.56 14.55; O129 -1.44 6.88 16.84; C130 -2.14 7.31 17.79; C131 -1.45 8.39 18.65; F132 -2.33 9.19 19.28; F133 -0.65 9.16 17.91; F134 -0.71 7.79 19.59; C135 -3.40 6.89 18.22; C136 -4.14 5.77 17.83; C137 -5.46 5.56 18.48; O138 -3.74 4.90 16.95; H139 -3.85 7.49 18.99; H140 -6.23 5.46 17.71; H141 -5.72 6.38 19.14; H142 -5.45 4.63 19.06; O143 -3.88 2.45 18.69; C144 -4.84 1.94 19.36; C145 -4.39 1.40 20.72; F146 -5.40 0.87 21.43; F147 -3.85 2.38 21.44; F148 -3.47 0.45 20.55; C149 -6.17 1.88 19.00; C150 -6.69 2.44 17.80; C151 -8.15 2.33 17.56; O152 -5.96 3.02 16.95; H153 -6.86 1.41 19.68; H154 -8.31 1.66 16.71; H155 -8.58 3.29 17.28; H156 -8.67 1.92 18.43"}, {"state": "Htfac", "formula": "C₅H₅O₂F₃", "bonded_neighbours_Å": {"H1": "O11 1.02"}, "bader_charges_e": {"H1": 0.65, "O11": -1.19}}]}, "notes_on_the_results": {"doubts": ["Binding on this face swings with the number of layers. On the bare slab, split water is bound about 0.1 eV (8%) more strongly than the mean for six and seven layers, and NH₃ within 2% of it. The slab's highest filled level lies in its lower half, about 0.3 eV inside the upper half's gap.", "In the surface with 2 tfac on its Ti atom and 2 H on its O atoms the ligands come within 3.0 Å of their periodic images, so its energy is that of a crowded layer."]}, "run_times": ["r²SCAN+rVV10 relaxation in our DFT code, with the learned potential PET-MAD choosing the steps, 9 runs (126 to 156 atoms): 57 to 432 s each on 16 vCPUs (AMD EPYC, AMD EPYC 9755, Intel Xeon).", "r²SCAN+rVV10 single point in our DFT code, with a search for lower electronic states, 9 runs (126 to 156 atoms): 87 to 497 s each on 16 vCPUs (AMD EPYC, AMD EPYC 9755, Intel Xeon).", "search for low forms with the learned potential PET-MAD and D3(BJ), 6 runs (129 to 156 atoms): 1,236 to 6,318 s each on 16 vCPUs (AMD EPYC, Intel Xeon).", "search for low forms with the learned potential PET-MAD and D3(BJ) (126 atoms): 2,694 s on 32 vCPUs (AMD EPYC).", "rev-vdW-DF2 single point in our DFT code, with a search for lower electronic states, 3 runs (126 to 156 atoms): 41 to 133 s each on 16 vCPUs (AMD EPYC, AMD EPYC 9755, Intel Xeon).", "RPBE single point in our DFT code, with a search for lower electronic states, 3 runs (126 to 156 atoms): 26 to 87 s each on 16 vCPUs (AMD EPYC, AMD EPYC 9755, Intel Xeon).", "HSE06-D3(BJ) single point in our DFT code, with a search for lower electronic states (126 atoms): 19 s on one H200.", "ωB97M-V single point in our DFT code, with a search for lower electronic states, 2 runs (126 to 156 atoms): 35 to 45 s each on one H100.", "HSE06-D3(BJ) single point in our DFT code, with a search for lower electronic states (141 atoms): 508 s on 16 vCPUs (AMD EPYC).", "ωB97M-V single point in our DFT code, with a search for lower electronic states (141 atoms): 3,336 s on 16 vCPUs (Intel Xeon).", "HSE06-D3(BJ) single point in our DFT code, with a search for lower electronic states (156 atoms): 27 s on one H100.", "search for a molecule's low forms with the learned potential OrbMol-v2 (15 atoms): 101 s on 8 vCPUs (AMD EPYC).", "r²SCAN+rVV10 relaxation of a molecule in our DFT code, with the learned potential OrbMol-v2 choosing the steps (15 atoms): 47 s on 16 vCPUs (AMD EPYC).", "r²SCAN+rVV10 single point of a molecule in our DFT code, with a search for lower electronic states (15 atoms): 43 s on 16 vCPUs (AMD EPYC).", "rev-vdW-DF2 single point of a molecule in our DFT code, with a search for lower electronic states (15 atoms): 20 s on 16 vCPUs (AMD EPYC).", "RPBE single point of a molecule in our DFT code, with a search for lower electronic states (15 atoms): 10 s on 16 vCPUs (AMD EPYC).", "HSE06-D3(BJ) single point of a molecule in our DFT code, with a search for lower electronic states (15 atoms): 19 s on one H200.", "ωB97M-V single point of a molecule in our DFT code, with a search for lower electronic states (15 atoms): 22 s on one H200."]}